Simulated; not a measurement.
{"film": "amorphous TiO₂", "guest": "Ge", "charge": "+4", "method": "Plane-wave PAW DFT in our DFT code, at Γ, in fixed periodic cells with one added atom of the guest. Many starts were proposed by a learned potential, and r²SCAN found every structure here, with a cutoff of 330 eV, coarse grids and a held total spin. Energies are single points at those structures, with a free spin and the program's search for lower electronic states, in r²SCAN, r²SCAN+rVV10 and PBEsol at 570 eV, and in HSE06 and DD-PBE0 at 510 eV. (The cutoffs are smooth, and the program's warnings quote their upper ends, 10% higher.) Another method may prefer another site, spin or path than r²SCAN's. DD-PBE0 is PBE0 with 1/ε∞ of exact exchange, here 0.18. A full shell with a wide gap was tested for a magnetic state only in r²SCAN. There is no spin–orbit coupling, and no thermal or zero-point term. A cell's highest filled and lowest empty Kohn–Sham levels are given where they lie at the guest, shifted for its images, which can put them outside the gap.", "cells": "The film is modelled by 6 periodic cells, with no surface, which were chosen from 8 for a low energy and a wide gap. First the learned potential PET-MAD-S 1.6 quenched them from the melt at a median rate of about 50 K/ps, with springs to keep hot anions from pairing. r²SCAN, in an earlier build of our DFT code, then aged each by keeping whichever of over 100 local disturbances lowered it, and r²SCAN+rVV10 relaxed it to zero stress. This record uses 3 of them.", "check_against_measurements": "This film and charge haven't been checked. In the method's main check, which it missed, singly charged ions' barriers in SiO₂ and As₂Se₃ were about a quarter too low. Six looser comparisons were from 56% too low to 31% too high, and four disputed or doubtful measurements were missed by factors of 2 to 9.", "known_errors": "Cells' barriers scatter by a median 21% of their mean. A missed chain leaves a barrier too high, and a missed site too low. Searched twice as hard from another seed, 11 barriers under 2.8 eV moved by a mean of 7% (37% at worst). Higher ones are usually too high: 11 moved by a mean of 12% (39% at worst), mostly downwards. The RPA, at r²SCAN's structures, differed from 113 full shells' barriers by a mean of 4%, and VASP's r²SCAN from 14 barriers by 1%. In cells four times as large, 9 barriers at charge +1 moved by a mean of 1.4%, and 3 other saddles weren't found again. Real films have rarer and deeper traps, and other defects, than a few small cells do.", "film_alone": {"atoms_in_a_cell": {"O": 72, "Ti": 36}, "density_g_per_cm3": 3.83, "r²SCAN_permittivity_at_Γ_as_a_median_of_three_cells": {"static": 33.0, "optical": 5.44}, "gap_at_Γ_eV": {"r²SCAN": 3.01, "r²SCAN+rVV10": 3.01, "PBEsol": 2.63, "HSE06": 4.2, "DD-PBE0": 4.3}}, "definitions": "A cell's barrier is the highest top on the lowest chain of hops found that takes the guest from its lowest site to a site at least 10 Å away, and counts from the lowest site. The search, in r²SCAN, pulled the guest from the low sites in many directions, ran elastic bands between some of them, converged the saddles that mattered, and relaxed to both sides of each. The other methods were run only at the first site and r²SCAN's one or two highest tops, so they can miss their own highest. It's that atom's own barrier, with no field and no other defect. The charge is the whole cell's, and the barrier has no correction for its images. The film's strain energy is that of its atoms as they stand, with the guest taken away, over the untouched film. Its lasting change compares the last site with the first, each emptied and relaxed. Two of the film's atoms count as bonded up to 0.33 Å over their covalent radii's sum, unless both are Si, Ge, B or P and they share two or more N, O or C neighbours. A bond is listed as broken or made only if their distance also changes by over 0.5 Å, and a metal's contacts with metals, Si or Ge aren't listed.", "this_charge's_mean_energy_over_the_stablest_at_mid-gap_eV": {"r²SCAN": 0.0, "HSE06": 0.0}, "mean_barrier_eV": {"r²SCAN": 2.88, "r²SCAN+rVV10": 2.88, "PBEsol": 2.7, "HSE06": 2.93, "DD-PBE0": 2.85}, "methods_spread_percent_of_r²SCAN's": 8, "methods_agree_on_the_cells'_order": true, "rates": {"about": "log₁₀ of the rate a second of such a move, from each method's mean barrier, with an assumed prefactor of 10¹³ a second, no field, and the film and the charge unchanged. An error of 0.2 eV is 1.5 powers of ten at 400 °C.", "100 °C": {"r²SCAN": -25.9, "r²SCAN+rVV10": -25.9, "PBEsol": -23.5, "HSE06": -26.6, "DD-PBE0": -25.5, "r²SCAN's_slowest_and_fastest_cells": [-28.2, -23.0]}, "400 °C": {"r²SCAN": -8.6, "r²SCAN+rVV10": -8.6, "PBEsol": -7.2, "HSE06": -8.9, "DD-PBE0": -8.3, "r²SCAN's_slowest_and_fastest_cells": [-9.9, -7.0]}}, "by_cell": {"cell 1": {"search": "6 paths that a learned potential proposed, 315 pulls and 14 bands met 206 sites and 41 converged saddles, in 13,646 force calls, of which the last 4,972 gained little or nothing.", "barrier_eV": {"r²SCAN": 2.91, "r²SCAN+rVV10": 2.91, "PBEsol": 2.79, "HSE06": 2.9, "DD-PBE0": 2.89}, "r²SCAN": {"lowest_site": {"film's_bonds_changed": {"broken": {"Ti–O": 6}, "made": {"Ti–O": 5}}, "neighbours_Å": "O 1.77, O 1.81, O 1.83, O 1.86, O 1.92", "guest's_Bader_charge_e": 2.53, "cell's_moment_μB": 0, "film's_strain_energy_eV": 6.52, "atoms_within_3.6_Å_of_the_guest_xyz": "O -1.18 1.21 -0.54; O 0.48 -0.98 -1.44; O -0.87 -0.49 1.54; O 1.22 1.39 -0.12; O 1.45 -0.96 0.82; Ti 2.77 0.21 -0.58; Ti -0.05 2.93 -0.57; Ti 1.59 -2.60 -0.37; Ti 0.97 -0.71 2.83; O 0.95 1.15 2.79; O -0.13 -3.18 0.23; O -0.84 1.00 -3.21; Ti -2.44 0.00 2.46; Ti -2.20 1.65 -2.14; O -0.38 3.30 1.23; O 2.34 1.08 -2.46; O -2.46 -2.56 0.26; O 3.05 -1.55 -1.04"}, "highest_top": {"distance_from_the_lowest_site_Å": 3.8, "film's_bonds_changed_since_then": {"broken": {"Ti–O": 9}, "made": {"Ti–O": 10}}, "neighbours_Å": "O 1.74, O 1.75, O 1.76, O 1.79", "guest's_Bader_charge_e": 2.47, "cell's_moment_μB": 0, "film's_strain_energy_eV": 9.2, "atoms_within_3.6_Å_of_the_guest_xyz": "O -0.87 0.76 1.30; O 1.43 1.00 -0.02; O -0.09 0.04 -1.75; O -1.09 -1.41 0.21; Ti -2.45 -0.34 1.33; O -2.55 0.65 -1.01; Ti 1.82 0.64 -2.13; O 0.78 -0.94 2.85; O -0.50 3.05 0.00; Ti -1.76 0.07 -2.56; O 2.69 -0.81 -1.45; Ti 1.08 2.91 0.91; Ti -0.19 0.59 3.20; O 0.76 -2.60 -2.23"}, "hops": [{"top_eV": 2.78, "neighbours_at_the_top_Å": "O 1.80, O 1.81, O 1.84, O 1.86, O 2.02, O 2.34", "next_site_eV": 0.85, "neighbours_there_Å": "O 1.75, O 1.81, O 1.82, O 1.85, O 1.86", "guest_moves_Å": 2.6, "film's_largest_move_Å": 2.0, "lesser_sites_passed": 1}, {"top_eV": 2.91, "neighbours_at_the_top_Å": "O 1.74, O 1.75, O 1.76, O 1.79", "next_site_eV": 1.39, "neighbours_there_Å": "O 1.73, O 1.75, O 1.77, O 1.79", "guest_moves_Å": 2.2, "film's_largest_move_Å": 1.8, "lesser_sites_passed": 3}, {"top_eV": 2.61, "neighbours_at_the_top_Å": "O 1.74, O 1.79, O 1.82, O 2.13, O 2.19", "next_site_eV": 0.44, "neighbours_there_Å": "O 1.79, O 1.79, O 1.79, O 1.79", "guest_moves_Å": 3.1, "film's_largest_move_Å": 1.1, "lesser_sites_passed": 4}, {"top_eV": 2.75, "neighbours_at_the_top_Å": "O 1.76, O 1.78, O 1.79, O 1.87", "next_site_eV": 1.15, "neighbours_there_Å": "O 1.79, O 1.83, O 1.84, O 1.86, O 1.88", "guest_moves_Å": 3.8, "film's_largest_move_Å": 1.0, "lesser_sites_passed": 5}, {"top_eV": 1.91, "neighbours_at_the_top_Å": "O 1.78, O 1.78, O 1.81, O 1.87, O 2.33, O 2.44", "next_site_eV": 0.53, "neighbours_there_Å": "O 1.82, O 1.84, O 1.86, O 1.86, O 1.94, O 2.08", "guest_moves_Å": 1.6, "film's_largest_move_Å": 1.1, "lesser_sites_passed": 3}, {"top_eV": 2.43, "neighbours_at_the_top_Å": "O 1.68, O 1.72, O 1.73, O 2.11, O 2.30", "next_site_eV": 1.45, "neighbours_there_Å": "O 1.73, O 1.74, O 1.75, O 1.77", "guest_moves_Å": 3.7, "film's_largest_move_Å": 1.1, "lesser_sites_passed": 4}], "film's_bonds_changed_at_the_end": {"broken": {"Ti–O": 5}, "made": {"Ti–O": 7}}, "lasting_change_in_the_film_eV": -0.4}}, "cell 2": {"search": "6 paths that a learned potential proposed, 392 pulls and 12 bands met 269 sites and 52 converged saddles, in 17,493 force calls, of which the last 5,152 gained little or nothing.", "barrier_eV": {"r²SCAN": 3.05, "r²SCAN+rVV10": 3.06, "PBEsol": 2.8, "HSE06": 3.17, "DD-PBE0": 3.03}, "r²SCAN": {"lowest_site": {"film's_bonds_changed": {"broken": {"Ti–O": 4}, "made": {"Ti–O": 3}}, "neighbours_Å": "O 1.78, O 1.83, O 1.85, O 1.87, O 1.89", "guest's_Bader_charge_e": 2.53, "cell's_moment_μB": 0, "film's_strain_energy_eV": 6.21, "atoms_within_3.6_Å_of_the_guest_xyz": "O 0.77 -1.21 1.05; O 1.53 0.91 -0.41; O -0.47 -0.16 -1.79; O -1.73 -0.32 0.61; O -0.31 1.59 0.98; Ti -2.28 1.80 0.29; O -1.27 2.37 -1.20; Ti 1.60 2.46 0.81; O 2.10 -1.18 -2.04; Ti -1.81 1.08 -2.54; O 2.38 1.11 2.02; Ti -2.56 -1.95 0.78; Ti 2.56 -0.82 1.97; Ti 3.10 0.09 -1.27; Ti 0.68 -1.26 -3.17; O -3.21 0.91 -1.07; O -2.07 -2.83 -0.72; Ti -0.70 1.92 2.95; Ti 0.31 -3.07 1.84"}, "highest_top": {"distance_from_the_lowest_site_Å": 1.9, "film's_bonds_changed_since_then": {"broken": {"Ti–O": 3}, "made": {"Ti–O": 2}}, "neighbours_Å": "O 1.72, O 1.76, O 1.87, O 2.00, O 2.19", "guest's_Bader_charge_e": 2.44, "cell's_moment_μB": 0, "film's_strain_energy_eV": 9.62, "atoms_within_3.6_Å_of_the_guest_xyz": "O 0.32 -0.34 -1.66; O -0.73 0.13 1.60; O 1.76 0.33 0.54; O 0.05 1.99 -0.22; O -0.72 -2.04 0.36; Ti 1.11 0.42 2.46; Ti 1.95 2.01 -0.54; O 0.93 -1.49 2.41; O -2.07 1.00 -1.94; Ti -1.14 -1.84 2.18; Ti -0.93 0.00 -2.96; O 1.09 2.36 2.10"}, "hops": [{"top_eV": 3.05, "neighbours_at_the_top_Å": "O 1.72, O 1.76, O 1.87, O 2.00, O 2.19", "next_site_eV": 1.95, "neighbours_there_Å": "O 1.77, O 1.80, O 1.82, O 1.88, O 1.97", "guest_moves_Å": 3.9, "film's_largest_move_Å": 1.0, "lesser_sites_passed": 3}, {"top_eV": 2.84, "top_is": "the highest point of a pull or a band, as no saddle converged", "neighbours_at_the_top_Å": "O 1.75, O 1.78, O 1.92, O 1.96, O 2.02", "next_site_eV": 0.68, "neighbours_there_Å": "O 1.74, O 1.75, O 1.80, O 1.81", "guest_moves_Å": 3.5, "film's_largest_move_Å": 1.6, "lesser_sites_passed": 5}, {"top_eV": 2.06, "top_is": "the highest point of a pull or a band, as no saddle converged", "neighbours_at_the_top_Å": "O 1.83, O 1.84, O 1.88, O 2.00, O 2.02, O 2.35", "next_site_eV": 1.49, "neighbours_there_Å": "O 1.80, O 1.82, O 1.85, O 1.89, O 1.98", "guest_moves_Å": 1.1, "film's_largest_move_Å": 1.2}, {"top_eV": 2.24, "top_is": "the highest point of a pull or a band, as no saddle converged", "neighbours_at_the_top_Å": "O 1.75, O 1.77, O 1.82, O 2.09, O 2.41", "next_site_eV": 0.87, "neighbours_there_Å": "O 1.77, O 1.81, O 1.81, O 1.92, O 1.99", "guest_moves_Å": 1.4, "film's_largest_move_Å": 0.8}, {"top_eV": 2.91, "neighbours_at_the_top_Å": "O 1.65, O 1.66, O 1.75", "next_site_eV": 0.45, "neighbours_there_Å": "O 1.75, O 1.75, O 1.78, O 1.79", "guest_moves_Å": 3.2, "film's_largest_move_Å": 2.2, "lesser_sites_passed": 7}, {"top_eV": 3.02, "neighbours_at_the_top_Å": "O 1.73, O 1.74, O 1.75, O 2.08, O 2.44", "next_site_eV": 1.79, "neighbours_there_Å": "O 1.78, O 1.79, O 1.85, O 1.86, O 1.92", "guest_moves_Å": 4.2, "film's_largest_move_Å": 3.2, "lesser_sites_passed": 12}], "film's_bonds_changed_at_the_end": {"broken": {"Ti–O": 16}, "made": {"Ti–O": 13}}, "lasting_change_in_the_film_eV": 1.76}}, "cell 3": {"search": "9 paths that a learned potential proposed, 319 pulls and 12 bands met 212 sites and 55 converged saddles, in 14,706 force calls, of which the last 3,941 gained little or nothing.", "barrier_eV": {"r²SCAN": 2.67, "r²SCAN+rVV10": 2.66, "PBEsol": 2.51, "HSE06": 2.73, "DD-PBE0": 2.64}, "r²SCAN": {"lowest_site": {"film's_bonds_changed": {"broken": {"Ti–O": 8}, "made": {"Ti–O": 8}}, "neighbours_Å": "O 1.80, O 1.82, O 1.86, O 1.87, O 1.91, O 1.95", "guest's_Bader_charge_e": 2.61, "cell's_moment_μB": 0, "film's_strain_energy_eV": 6.22, "atoms_within_3.6_Å_of_the_guest_xyz": "O 1.56 -0.17 -0.88; O -0.84 0.84 -1.39; O -1.44 -0.12 1.18; O 0.93 -1.11 1.19; O 0.54 1.62 0.85; O -0.94 -1.52 -0.80; Ti 2.49 -1.54 0.01; Ti -2.67 -1.39 0.37; Ti -0.04 -1.01 2.86; Ti -1.81 -0.42 -2.41; Ti -1.03 2.17 1.88; O -1.80 2.73 0.16; O 1.68 2.47 -1.41; O -0.63 0.83 3.24; O -0.19 -1.49 -3.09; O 1.73 -2.67 -1.31; Ti 2.02 2.77 0.57; Ti 2.85 1.06 -1.71; Ti -0.25 -3.06 -1.72; Ti -1.74 2.57 -1.71"}, "highest_top": {"distance_from_the_lowest_site_Å": 1.4, "film's_bonds_changed_since_then": {"broken": {"Ti–O": 3}, "made": {"Ti–O": 1}}, "neighbours_Å": "O 1.68, O 1.73, O 1.78, O 2.03, O 2.35", "guest's_Bader_charge_e": 2.47, "cell's_moment_μB": 0, "film's_strain_energy_eV": 7.99, "atoms_within_3.6_Å_of_the_guest_xyz": "O -0.51 1.47 0.64; O 0.43 -0.99 -1.36; O -0.09 -1.50 0.95; O 1.95 0.53 0.19; O -1.89 0.03 -1.39; O 0.85 1.69 -1.68; Ti 1.33 -2.41 -0.37; Ti 1.83 0.10 -2.17; Ti -2.06 1.52 1.71; Ti 1.83 2.49 -0.01; Ti -1.34 -1.83 2.43; O -1.69 0.08 2.88; O -2.75 -1.55 1.33; O 2.85 -1.47 -1.28; O 2.55 -1.97 1.29; O -2.22 -2.51 -1.09; O -2.99 1.87 0.00; O 1.51 -0.36 3.18"}, "hops": [{"top_eV": 2.67, "neighbours_at_the_top_Å": "O 1.68, O 1.73, O 1.78, O 2.03, O 2.35", "next_site_eV": 0.44, "neighbours_there_Å": "O 1.83, O 1.84, O 1.85, O 1.88, O 1.91, O 2.02", "guest_moves_Å": 2.7, "film's_largest_move_Å": 2.4, "lesser_sites_passed": 4}, {"top_eV": 2.29, "top_is": "the highest point of a pull or a band, as no saddle converged", "neighbours_at_the_top_Å": "O 1.75, O 1.76, O 1.78, O 1.85", "next_site_eV": 1.38, "neighbours_there_Å": "O 1.82, O 1.86, O 1.86, O 1.89, O 1.89", "guest_moves_Å": 1.7, "film's_largest_move_Å": 1.3, "lesser_sites_passed": 3}, {"top_eV": 2.54, "neighbours_at_the_top_Å": "O 1.73, O 1.76, O 1.83, O 1.83, O 2.36", "next_site_eV": 0.7, "neighbours_there_Å": "O 1.74, O 1.77, O 1.78, O 1.88, O 2.07", "guest_moves_Å": 4.6, "film's_largest_move_Å": 1.1, "lesser_sites_passed": 8}, {"top_eV": 1.98, "neighbours_at_the_top_Å": "O 1.70, O 1.72, O 1.76, O 1.82", "next_site_eV": 0.8, "neighbours_there_Å": "O 1.70, O 1.75, O 1.75, O 1.80", "guest_moves_Å": 1.8, "film's_largest_move_Å": 2.0, "lesser_sites_passed": 5}, {"top_eV": 2.49, "neighbours_at_the_top_Å": "O 1.73, O 1.74, O 1.75, O 2.03, O 2.14", "next_site_eV": 0.94, "neighbours_there_Å": "O 1.77, O 1.83, O 1.83, O 1.84, O 1.87", "guest_moves_Å": 2.6, "film's_largest_move_Å": 2.1, "lesser_sites_passed": 4}, {"top_eV": 1.88, "neighbours_at_the_top_Å": "O 1.73, O 1.76, O 1.78, O 2.20, O 2.21, O 2.23", "next_site_eV": 1.04, "neighbours_there_Å": "O 1.75, O 1.76, O 1.76, O 1.77", "guest_moves_Å": 1.8, "film's_largest_move_Å": 1.0, "lesser_sites_passed": 1}], "film's_bonds_changed_at_the_end": {"broken": {"Ti–O": 10}, "made": {"Ti–O": 9}}, "lasting_change_in_the_film_eV": -0.64}}}, "doubts": ["Some of these results are doubtful; see the notes after them."], "notes_on_the_results": {"doubts": ["In cell 2 the guest leaves the film damaged, so a lower way probably exists, which may be a collective one."]}, "run_times": ["further relaxations at one charge, in r²SCAN at the searches' cutoff, in our DFT code, 3 runs (109 atoms): 1,289 to 1,677 s each on 8 vCPUs (AMD EPYC).", "a stretch of the search for hops, in r²SCAN at the searches' cutoff, in our DFT code, 9 runs (109 atoms): 1,954 to 8,800 s each on 16 vCPUs (AMD EPYC, AMD EPYC 9755, Intel Xeon, Intel Xeon 6975P-C).", "searches for saddles and their ends with a learned potential, and not DFT, 6 runs (109 atoms): 836 to 971 s each on one shared H100.", "saddles from proposed paths, in r²SCAN at the searches' cutoff, in our DFT code, 3 runs (109 atoms): 2,607 to 20,594 s each on 8 vCPUs (AMD EPYC, AMD EPYC 9755, Intel Xeon).", "bands that could complete a lower chain, in r²SCAN at the searches' cutoff, in our DFT code (109 atoms): 32 s on one H100.", "single points in r²SCAN, with the search for lower states, in our DFT code, 12 runs (108 to 109 atoms): 198 to 1,444 s each on 8 vCPUs (AMD EPYC 9755, Intel Xeon).", "single points in r²SCAN, then r²SCAN+rVV10, then PBEsol, with the search for lower states, in our DFT code, 9 runs (109 atoms): 122 to 262 s each on 8 vCPUs (AMD EPYC 9755, Intel Xeon, Intel Xeon Platinum 8488C).", "single points in HSE06, then DD-PBE0, with the search for lower states, in our DFT code, 9 runs (109 atoms): 15 to 26 s each on one H100.", "relaxations of the film with the guest taken out, in r²SCAN at the searches' cutoff, in our DFT code, 3 runs (108 atoms): 319 to 389 s each on 4 vCPUs (AMD EPYC 9755).", "a stretch of the search for hops, in r²SCAN at the searches' cutoff, in our DFT code, 2 runs (109 atoms): 510 to 597 s each on one H100."]}